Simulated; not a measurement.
{"formula": "Mg2CuZn", "space_group": "Cmcm", "property": "orbital make-up of the electronic states", "method": {"name": "r²SCAN, with Löwdin's projections of the states", "program": "our DFT code", "known_error": "In our tests on 61 crystals, our DFT code and VASP agreed within 0.05 eV on a centre and 1 point on a share nine times in ten, but another choice of orbitals often changes a share by 10 to 60% of itself, and typically moves a centre by 0.1 eV, or by 0.3 for an early metal's d and 0.7 for a metal's p."}, "notes": ["Our DFT code projects the states on free atoms' orbitals, made orthogonal by Löwdin's method, and our own script averages over energy, so counts and shares are approximate.", "A shell's centre is the mean energy of the middle 80% of its filled states, over all its element's atoms, and its marks are the means around their 10% and 90% points. Its count includes its share of the bonds, so a formally empty shell has one too.", "In our tests against measurement (in arXiv:1505.05245 and arXiv:2007.11150), r²SCAN put the d states of Zn and Cd 1.6 to 3.2 eV too high.", "Energies are from the Fermi level, and states are counted down to −12 eV, or −17 for Zn 3d. A shell may have gaps between its marks, so its centre is a mean and needn't be a level. Weight in a distant band can pull a mark far out, and the centre too.", "Densities of states are of both spins, and are converged to about 5%, except beside narrow peaks and in dips. Those at the Fermi level are averaged over about 0.1 eV, so beside a steep edge they take in its tail."], "caution": "Some of these results are doubtful; see the notes after them.", "values": {"filled_shells": {"Cu 3d": {"electrons_per_atom": 9.8, "centre_eV": -3.14, "lower_mark_eV": -4.0, "upper_mark_eV": -2.3}, "Zn 3d": {"electrons_per_atom": 10.0, "centre_eV": -7.74, "lower_mark_eV": -7.9, "upper_mark_eV": -7.6}}, "states_at_the_fermi_level_per_eV_per_atom": 0.23, "mean_states_per_eV_per_atom_in_ranges_from_the_fermi_level": {"−1.5 to 0 eV": 0.34, "−0.3 to 0 eV": 0.24, "0 to 0.3 eV": 0.22, "0 to 1.5 eV": 0.3}, "shares_at_the_fermi_level_percent": {"Cu 3d": 5, "the rest": 94}, "states_at_the_fermi_level_per_eV_per_atom_of_its_element": {"Cu 3d": 0.05, "Zn 3d": 0.004}}, "structure": {"cell": {"a": 8.133, "b": 6.61, "c": 4.95}, "sites": [["Mg", "8g", 0.1883, 0.3428, 0.25], ["Cu", "4a", 0, 0, 0], ["Zn", "4c", 0, 0.6803, 0.25]], "relaxed_in": "r²SCAN", "starting_structure": "a calculated one from the Alexandria database"}, "ground_state": {"method": "r²SCAN", "program": "our DFT code", "energy_above_hull_meV_per_atom": 66, "magnetic_order": "none"}, "notes_on_the_results": {"notes": ["Within 1.5 eV of the Fermi level the density of states, per eV and atom and averaged over about 0.1 eV, is highest (0.41) at −0.90 eV. Within 1.5 eV of the Fermi level it is lowest (0.21) at +0.05 eV.", "The rest of the states lies in shells that aren't named, such as most elements' outer s, or in no orbital, as between the atoms. At the Fermi level it is so large that the named shells are a poor description. Most metals' empty p shells aren't projected on, so their neighbours' counts and shares take in part of that weight.", "The remaining notes are on the crystal's structure and ground state.", "Another structure of this formula, one from Alexandria in space group Cmcm too but with its atoms arranged differently, lies 43 meV per atom below the crystal."]}, "run_times": {"this_property": ["Our DFT code, r²SCAN single point with density of states (8 atoms, 7×7×7 k-mesh, 13×13×13 k-mesh for the density of states): 22 s on 16 vCPUs (Intel Xeon)."]}}